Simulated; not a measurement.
{"formula": "BaDy2PdO5", "space_group": "P4/mbm", "property": "relaxed structure and formation energy", "method": {"name": "r²SCAN", "program": "our DFT code", "known_error": "On compounds of trivalent lanthanides with 4f in the core in our tests, it missed measured volumes by 1.5% and five formation enthalpies by 0.1 eV per atom on average. Its competing phases and elements may have used any of our builds. Put on one zero, their energies agreed within 0.13 meV per atom in nine of ten, but about one magnetic run in fifty ended in another state."}, "notes": ["A learned potential took the relaxation's first steps, and DFT finished it. No distortion of lower symmetry was looked for, except any that an order of spins or orbitals brings, so the crystal may be unstable against one.", "The hull is built from a list of measured and predicted phases of these elements, in the same method. Most of those were relaxed by a learned potential and then loosely by DFT, which in a few left the potential's cell as it was.", "A label such as O1 counts that element's sites, in the structure's order.", "Our list of phases has no other structure of this formula, so none was compared.", "Dy is calculated as trivalent, with its 4f electrons held in the core, so their moment and levels are left out. Its PAW file is pslibrary's, regenerated with an added f projector that was set by agreement with VASP.", "Holding 4f in the core leaves false steps in formation energy from one lanthanide to the next. In our tests against measurement, and relative to La₂O₃, the sesquioxides in plain r²SCAN are bound too weakly by 0.4 eV for each Pr, 0.25 for Nd and 0.1 for Sm, and too strongly by up to 0.1 for Tb to Er and 0.2 for Tm. Gd's and Lu's, with 4f in the valence, are 0.15 and 0.2 too weak on that scale. The steps are smaller in alloys. The energy above the hull mostly cancels these steps. A frozen 4f shell overstates the lanthanides' contraction. In our r²SCAN tests against measured cells, insulators' volumes were typically 2% too large with Pr or Nd and 1 to 2% too small with Dy to Tm, against 0.5% too large with Y, La or Lu.", "The gap in r²SCAN is usually too narrow, but the 4f levels that are left out, above all Pr's and Tb's, can really lie inside a wide gap, and make the real one narrower still."], "structure": {"cell": {"a": 6.512, "c": 5.855}, "sites": [["Ba", "2a", 0, 0, 0], ["Dy", "4h", 0.1731, 0.6731, 0.5], ["Pd", "2d", 0, 0.5, 0], ["O", "2b", 0, 0, 0.5], ["O", "8k", 0.3591, 0.8591, 0.259]], "relaxed_in": "r²SCAN", "before_relaxation": {"source": "a measured one from the Crystallography Open Database", "space_group": "P4/mbm", "cell": {"a": 6.543, "c": 5.857}, "sites": [["Ba", "2a", 0, 0, 0], ["Dy", "4h", 0.1733, 0.6733, 0.5], ["Pd", "2d", 0, 0.5, 0], ["O", "2b", 0, 0, 0.5], ["O", "8k", 0.3591, 0.8591, 0.2564]]}}, "values": {"formation_energy_eV_per_atom": -2.99, "energy_above_hull_meV_per_atom": 0, "band_gap_eV": 2.51, "gap_is_direct": false, "least_direct_gap_eV": 2.62, "density_g_per_cm3": 8.68, "volume_Å3_per_atom": 13.79, "magnetic_order_without_4f_moments": "none", "dimensions_of_bonding": 3, "is_polar": false, "nearest_neighbours_Å": {"Pd–O": 2.0, "Dy–O": 2.22, "Ba–O": 2.93}, "neighbours": {"Ba": "10 O at 2.93 Å", "Dy": "8 O (2 at 2.22, 2 at 2.41 and 4 at 2.49 Å)", "Pd": "4 O at 2.00 Å [PdO₄ square, angles 81 to 99°]", "O1": "4 Dy at 2.41 Å and 2 Ba at 2.93 Å", "O2": "1 Pd at 2.00 Å, 3 Dy (1 at 2.22 and 2 at 2.49 Å) and 2 Ba at 2.93 Å"}, "shortest_distances_of_other_pairs_Å": {"Dy–Dy": 3.19, "Ba–Pd": 3.26, "Dy–Pd": 3.33, "Ba–Dy": 3.79}, "lowest_mixture_of_other_formulas": [{"formula": "Dy2O3", "space_group": "Ia-3", "share_of_atoms": 0.556, "formation_energy_eV_per_atom": -3.911, "structure_is_from": "the Materials Project"}, {"formula": "BaPdO2", "space_group": "Pnma", "share_of_atoms": 0.444, "formation_energy_eV_per_atom": -1.825, "structure_is_from": "our own calculations"}], "energy_above_that_mixture_meV_per_atom": -6}, "measured": ["Measured at an unlisted temperature: a = 6.543 Å and c = 5.857 Å (Zeitschrift für Naturforschung B 51, 461, 1996; COD 2002774). The relaxed volume is 1.0% smaller. In the measured cell, the relaxed fractional coordinates put every atom within 0.02 Å of its measured place.", "Measured: volume 13.93 Å³/atom (diffraction)."], "notes_on_the_results": {"notes": ["Through its 10 O, Ba shares faces with 8 Dy, edges with 4 Ba and 4 Pd, and corners with 2 Ba and 8 Dy. Through its 8 O, Dy shares faces with 4 Ba and 5 Dy, edges with 2 Pd, and corners with 4 Ba, 2 Dy and 2 Pd. Through its 4 O, Pd shares edges with 4 Ba and 4 Dy, and corners with 4 Dy.", "The formation energy is relative to bcc Ba, hcp Dy (taken without spin, though weak 5d moments would lower that metal by about 20 meV per atom in r²SCAN with 4f frozen), fcc Pd (ferromagnetic in r²SCAN, unlike the real metal; the moments lower that metal by about 10 meV per Pd atom) and O₂ molecules.", "The relaxed crystal is itself among the listed phases, one from the Materials Project, and the Materials Project or the COD lists a sample in its space group.", "No moments survive from a start with parallel spins.", "The band gap is indirect, from Z to a point near k = (0.32, 0.25, 0.5). The least direct gap lies at a point near k = (0.19, 0.19, 0.42). Here k is in the reciprocal axes of the conventional cell."]}, "run_times": {"relaxation_and_ground_state": ["The learned potential PET-OMat, first guess at the structure, which DFT may not use (18 atoms): 8 s on 4 vCPUs (AMD EPYC).", "Our DFT code, r²SCAN single point, 2 runs (18 atoms): 8 s (36 k-points, spin-polarised) and 14 s (144 k-points) on 4 vCPUs.", "Our DFT code, r²SCAN relaxation (18 atoms, 36 k-points, 4 steps): 15 s on 4 vCPUs (AMD EPYC).", "Our DFT code, r²SCAN single point with band energies, 3 runs (18 atoms, 36 k-points): from 15 s (bands at 27 k-points) to 22 s (bands at 47 k-points) on 4 vCPUs (AMD EPYC), summing to 54 s.", "Together these used 6.6 vCPU-minutes."]}}